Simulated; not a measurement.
{"formula": "KLi4NbO5", "space_group": "P-1", "property": "point defect", "of": {"defect": "W on Nb's site"}, "method": {"name": "r²SCAN supercell at one k-point, searched from several starting structures in PBEsol, relaxed in VASP, given its energies by single points in our DFT code, corrected for its size, and set against HSE06's band edges", "program": "VASP 6.6.1 for the supercells' structures, with our DFT code for their energies, our DFT code for the band edges and the permittivity, and pydefect 0.10.1 for the correction", "known_error": "Twenty donors' levels were 0.15 eV from measured ones on average, but the seven deeper than 0.1 eV were 0.4 off and the worst 1.4; formation energies were 0.5 eV off for Schottky and Frenkel pairs, nearly all in halides, and a like calculation of neutral oxygen vacancies was 0.8 eV off. All those tests but the oxygen vacancies' had VASP's energies for the supercells, and not our DFT code's. The cells weren't relaxed again in our DFT code, which would usually change the energies only slightly. A capture's relaxation and emission peak are more sensitive to that."}, "notes": ["Charges from +1 to −1 were calculated, in a supercell of 88 atoms whose images lie 10.3 Å apart. There, at one mean-value k-point, away from Γ, VASP relaxed twelve defect structures with PBEsol, and then, with r²SCAN, the best at each charge that the defect held. A relaxation stops, often at its first step in the second functional, once it is predicted to gain under 4 meV more in the first or 8 meV in the second, and that gain is counted. One that runs out of steps may have up to 50 meV left. The size correction (after Kumagai and Oba) uses a static permittivity of 9.7 to 13.5 by axis.", "Where W has a partly filled d or f shell, its levels are less sure, since r²SCAN misplaces such a shell.", "Spin–orbit coupling is left out, though it is strong in the 5d shell of W, so any level or spin that involves that shell is less sure.", "The remaining notes are on the crystal's structure and ground state.", "In a wide-gap oxide of Ti, V, Nb, Ta, Mo or W, the gap in r²SCAN is typically 0 to 15% below the measured edge of absorption, by our tests."], "caution": "Some of these results are doubtful; see the notes after them.", "values": {"host_band_gap_eV": 5.59, "stable_charges": [1, 0, -1], "transition_levels": [{"charges": "+1/0", "above_valence_band_eV": 4.17, "below_conduction_band_eV": 1.42}, {"charges": "0/-1", "above_valence_band_eV": 5.06, "below_conduction_band_eV": 0.53}], "formation_energy_with_fermi_level_at_valence_band_top_eV": {"+1": -3.32, "0": 0.85, "-1": 5.92}, "formation_energy_with_fermi_level_in_mid_gap_eV": -0.52, "growth_for_these_energies": {"favours_the_defect": "most", "chemical_potentials_from_elements_at_0_K_eV": {"W": 0.0, "Nb": -2.3}, "in_equilibrium_with": ["elemental W", "solid KLi₆NbO₆ from OQMD", "solid K₂WO₄ from the Materials Project", "solid Li₆WO₆ from OQMD"]}, "unpaired_electrons": {"+1": 0, "0": 1, "-1": 2}, "capture_of_a_carrier": {"charge_before": 0, "captures": "hole", "zero_phonon_line_eV": 4.17, "relaxation_energy_eV": 1.11, "mean_phonon_energy_meV": 83, "huang_rhys_factor": null, "classical_barrier_to_nonradiative_capture_eV": null, "emission_peak_if_radiative_eV": 3.06, "emission_width_at_300_K_eV": 0.75}}, "structure": {"cell": {"a": 5.774, "b": 5.886, "c": 8.212, "alpha": 88.22, "beta": 79.08, "gamma": 60.74}, "sites": [["K", "2i", 0.1139, 0.237, 0.0829], ["Li", "2i", 0.0952, 0.6107, 0.4159], ["Li", "2i", 0.1603, -0.0018, 0.3788], ["Li", "2i", 0.3859, 0.6637, 0.1142], ["Li", "2i", 0.4079, 0.3956, 0.602], ["Nb", "2i", 0.3558, 0.9396, 0.6988], ["O", "2i", 0.0221, 0.8158, 0.2257], ["O", "2i", 0.2408, 0.7562, 0.553], ["O", "2i", 0.2799, 0.2351, 0.4659], ["O", "2i", 0.424, 0.7125, 0.869], ["O", "2i", 0.474, 0.1649, 0.7785]], "relaxed_in": "r²SCAN", "starting_structure": "a calculated one from the Materials Project"}, "ground_state": {"method": "r²SCAN", "program": "our DFT code", "energy_above_hull_meV_per_atom": 0, "magnetic_order": "none"}, "notes_on_the_results": {"notes": ["Aligned by the mean electrostatic potential, HSE06's valence-band top lies 0.75 eV below r²SCAN's, and its conduction-band bottom 0.38 eV above r²SCAN's, whose gap is 4.46 eV with the supercell's settings. Unless it is said below, a deep level stays put while those edges move, so its depth changes by that edge's shift.", "The formation energies and levels are from single points in our DFT code with r²SCAN, at the same k-point, on the structures that VASP relaxed: the perfect cell's and the defect's at charges of +1, 0 and −1. The elements' energies are our DFT code's too, as the chemical potentials are. The structures, the spins, the orbitals that decide which states count and the relaxation that follows a capture are VASP's. So are r²SCAN's own gap and band edges above, and the energy by which the perfect crystal traps a carrier, which therefore compares only roughly with the energies here.", "At a charge of +1, it has 5 O at 1.82 to 1.97 Å, where Nb had 5 O at 1.86 to 2.05 Å. At a charge of 0, with one unpaired electron and 78% of the atoms' spin on one W, it has 5 O at 1.86 to 2.06 Å, where Nb had 5 O at 1.86 to 2.05 Å. At a charge of −1, with two unpaired electrons and 79% of the atoms' spin on one W, it has 6 O at 1.92 to 2.34 Å, where Nb had 6 O at 1.86 to 2.50 Å.", "At a charge of 0 the defect can capture a hole from the valence-band top, which frees 4.17 eV. The atoms then move, by 1.9 amu^½ Å in mass-weighted distance, and give 1.11 eV to phonons, so the emission peaks at 3.06 eV. Of that relaxation, 0.42 eV is the correction for the cell's size, mostly for the ions' polarisation beyond it. The motion and its forces are only those within the cell. By the forces that set off that motion, the phonons' mean energy is 83 meV. That makes the band 0.72 eV wide at half its height in the cold, and 0.75 eV at 300 K. The classical barrier to capture and the Huang–Rhys factor are too sensitive to the small forces that were left on the initial structure to be given. Any error in HSE06's gap passes into these energies. Stiff modes rule the phonons' mean energy, so a Huang–Rhys factor made from it would be a lower bound. This isn't the light of a transition within W's own d or f shells, which wasn't calculated. The hole is taken from its band's edge, though by this method it first traps itself in this crystal, by 0.76 eV, which would lower the zero-phonon line by as much. In our tests in GaN, this method's emission peaks were 0.15 to 0.9 eV too low.", "O₂ is taken as no richer than at 1000 K and 1 bar, and all else is at 0 K. With the Fermi level less than 3.32 eV above the valence-band top its energy is below zero, so it would form until it had pushed the Fermi level back.", "By this method, the last electron at a charge of −1 is bound hardly more deeply, if at all, than one that traps itself in the perfect crystal, which gains 0.87 eV with its self-interaction avoided. So it may belong or pass to the host, and that charge may not be stable. Each charge's spin was chosen at a k-point that splits degenerate levels, and in PBEsol unless another came close there, so a higher one may be the true one. Only the nearest neighbours are listed, so longer bonds may be left out. In such a compound of Nb, HSE06's gap may be too wide as well as too narrow, and the levels' depths err with it. The edges' error also passes into the formation energies of charged states, and of those with a shallow or localised carrier."]}, "run_times": {"this_property": ["Our DFT code, r²SCAN single point (22 atoms, 48 k-points): 10 s on 4 vCPUs (AMD EPYC).", "Our DFT code, HSE06 single point with band energies (22 atoms, 24 k-points, bands at 5 k-points): 2.1 min on 16 vCPUs (AMD EPYC).", "Our DFT code, r²SCAN single point with band energies (22 atoms, 75 k-points, bands at 4 k-points): 7 s on 16 vCPUs (AMD EPYC).", "Our DFT code, r²SCAN DFPT Γ-point phonons, permittivity and Born charges with their ground state (22 atoms, 48 k-points, further k-points of its own for the field's response): 42 s on 16 vCPUs (AMD EPYC).", "pydefect, finite-size charge corrections, 14 runs: 2 to 3 s each on 4 vCPUs (AMD EPYC), summing to 33 s.", "Our DFT code, r²SCAN single point, 4 runs (88 atoms, 1 k-point): from 56 s (charged cell) to 2.9 min (spin-polarised) on 4 vCPUs (Intel Xeon), summing to 7.3 min.", "Its runs, timed or not, include those on the perfect crystal, and any on an element, but not those behind its hull of competing phases."]}}